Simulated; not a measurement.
{"formula": "Pb2SCl2", "space_group": "P-3m1", "property": "relaxed structure and formation energy", "method": {"name": "r²SCAN+rVV10", "program": "dft", "known_error": "On layered crystals in our tests, it missed measured formation enthalpies by 0.08 eV per atom and volumes by 1.9% on average. Its competing phases and elements may have used any of our builds. Put on one zero, their energies agreed within 0.13 meV per atom in nine of ten, but about one magnetic run in fifty ended in another state."}, "notes": ["A learned potential took the relaxation's first steps, and DFT finished it. No distortion of lower symmetry was looked for, except any that an order of spins or orbitals brings, so the crystal may be unstable against one.", "The values with spin–orbit coupling rest on a further run, with no atom moved. All the others leave it out. In our tests on four compounds of Pb, formation energies lay 0.12 eV per atom below measured enthalpies on average without the coupling, and 0.03 below with it.", "The hull is built from a list of measured and predicted phases of these elements, in the same method. Most of those were relaxed by a learned potential and then loosely by DFT, which in a few left the potential's cell as it was.", "Without spin–orbit coupling, which lowers free atoms of Tl, Pb, Bi and Po, the cohesive energy is too high.", "The formation energy is relative to fcc Pb, orthorhombic S₈ and Cl₂ molecules.", "Without spin–orbit coupling, the gap in r²SCAN+rVV10 of a compound of Pb, Bi or Po can be far wider than the real one, as it is in PbTe and Bi₂Te₃.", "With spin–orbit coupling a gap in r²SCAN+rVV10 is usually too narrow, so it needn't be nearer the real one than the gap without."], "caution": "Some of these results are doubtful; see the notes after them.", "values": {"formation_energy_eV_per_atom": -1.082, "energy_above_hull_meV_per_atom": 65, "cohesive_energy_eV_per_atom": 3.46, "band_gap_eV": 1.93, "gap_is_direct": true, "least_direct_gap_eV": 1.93, "density_g_per_cm3": 6.02, "volume_Å3_per_atom": 28.55, "magnetic_order": "none", "formation_energy_with_spin_orbit_eV_per_atom": -0.969, "band_gap_with_spin_orbit_eV": 1.46, "least_direct_gap_with_spin_orbit_eV": 1.46, "dimensions_of_bonding": 2, "is_polar": false, "nearest_neighbours_Å": {"Pb–Cl": 2.89, "Pb–S": 3.0}, "neighbours": {"Pb": "3 Cl at 2.89 Å and 3 S at 3.00 Å [PbCl₃S₃ octahedron, angles 86 to 96°]", "S": "6 Pb at 3.00 Å", "Cl": "3 Pb at 2.89 Å"}, "lowest_mixture_of_other_formulas": [{"formula": "PbCl2", "space_group": "Pnma", "share_of_atoms": 0.6, "formation_energy_eV_per_atom": -1.464, "structure_is_from": "the Materials Project"}, {"formula": "PbS", "space_group": "Fm-3m", "share_of_atoms": 0.4, "formation_energy_eV_per_atom": -0.671, "structure_is_from": "the Materials Project"}], "energy_above_that_mixture_meV_per_atom": 65}, "structure": {"cell": {"a": 4.29, "c": 8.957}, "sites": [["Pb", "2d", "1/3", "2/3", 0.1892], ["S", "1a", 0, 0, 0], ["Cl", "2d", "1/3", "2/3", 0.6443]], "relaxed_in": "r²SCAN+rVV10", "before_relaxation": {"source": "a calculated one from the Alexandria database", "space_group": "C2/m", "cell": {"a": 7.449, "b": 4.302, "c": 10.8, "beta": 104.7}, "sites": [["Pb", "4i", 0.2727, 0, 0.8348], ["S", "2a", 0, 0, 0], ["Cl", "4i", 0.4482, 0, 0.3128]]}}, "notes_on_the_results": {"notes": ["The crystal's relaxation moved far from the starting structure.", "The crystal's relaxation began in space group C2/m with 5 atoms in the primitive cell, and ended within 0.03 Å of the higher symmetry of space group P-3m1.", "Through its 3 S and 3 Cl, Pb shares edges with 9 Pb, and corners with 3 Pb (Pb–S–Pb 180°).", "The strongest bonds, judged by their lengths, form layers, and the shortest contact between those is Cl–Cl at 3.58 Å.", "Another structure of this formula, one from Alexandria in space group R-3m, lies 5 meV per atom above the crystal, which counts as a tie, and has nearly the same volume.", "No moments survive from a start with parallel spins.", "The band gap is direct, at Γ."]}, "run_times": {"relaxation_and_ground_state": ["The learned potential PET-MAD, first guess at the structure, which DFT may not use (5 atoms): 17 s on 4 vCPUs (Intel Xeon).", "r²SCAN+rVV10 single point, 2 runs (5 atoms): 6 s (50 k-points) and 29 s (54 k-points, spin-polarised) on 4 vCPUs (Intel Xeon).", "r²SCAN+rVV10 relaxation, 2 runs (5 atoms): 12 s (64 k-points, 4 steps) and 24 s (54 k-points, 12 steps) on 4 vCPUs (Intel Xeon).", "r²SCAN+rVV10 relaxation (5 atoms, 288 k-points, 4 steps): 18 s on 16 vCPUs (Intel Xeon).", "r²SCAN+rVV10 single point with band energies, 2 runs (5 atoms, 64 k-points): 5 s (bands at 5 k-points) and 12 s (bands at 127 k-points) on 4 vCPUs (Intel Xeon).", "r²SCAN+rVV10+SOC single point with band energies (5 atoms, 50 k-points, bands at 9 k-points): 11 s on 4 vCPUs (Intel Xeon).", "r²SCAN+rVV10+SOC single point with band energies (5 atoms, 50 k-points, with a search for the band edges over many further k-points): 6 s on 16 vCPUs (Intel Xeon).", "Together these used 14 vCPU-minutes."]}}